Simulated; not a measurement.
{"formula": "Ca2IrZn", "space_group": "R3m", "property": "relaxed structure and formation energy", "method": {"name": "r²SCAN+rVV10", "program": "our DFT code", "known_error": "On layered crystals in our tests, it missed measured formation enthalpies by 0.08 eV per atom and volumes by 1.9% on average. Its competing phases and elements may have used any of our builds. Put on one zero, their energies agreed within 0.13 meV per atom in nine of ten, but about one magnetic run in fifty ended in another state."}, "notes": ["A learned potential took the relaxation's first steps, and DFT finished it. No distortion of lower symmetry was looked for, except any that an order of spins or orbitals brings, so the crystal may be unstable against one.", "The values with spin–orbit coupling rest on a further run, with no atom moved. All the others leave it out. In our tests on six compounds, our DFT code and VASP differed by 0.01 eV per atom on average in the coupling's effect on the formation energy.", "The hull is built from a list of measured and predicted phases of these elements, in the same method. Most of those were relaxed by a learned potential and then loosely by DFT, which in a few left the potential's cell as it was.", "In our tests the cohesive energies of 22 transition metals missed by 0.4 eV per atom on average, and a compound carries its elements' errors in proportion.", "The states at the Fermi level are averaged over about 0.1 eV.", "A label such as Ca1 counts that element's sites, in the structure's order.", "The formation energy is relative to fcc Ca, fcc Ir and hcp Zn."], "values": {"formation_energy_eV_per_atom": -0.321, "energy_above_hull_meV_per_atom": 72, "cohesive_energy_eV_per_atom": 3.75, "band_gap_eV": 0.0, "states_at_fermi_level_per_eV_per_atom": 0.65, "unenhanced_sommerfeld_coefficient_mJ_per_K2_per_mol_of_atoms": 1.52, "density_g_per_cm3": 5.1, "volume_Å3_per_atom": 27.51, "magnetic_order": "none", "formation_energy_with_spin_orbit_eV_per_atom": -0.302, "band_gap_with_spin_orbit_eV": 0.0, "states_at_fermi_level_with_spin_orbit_per_eV_per_atom": 0.67, "dimensions_of_bonding": 2, "is_polar": true, "nearest_neighbours_Å": {"Ir–Zn": 2.46, "Ca–Ir": 3.04, "Ca–Zn": 3.04}, "neighbours": {"Ca1": "3 Ir at 3.04 Å and 3 Zn at 3.05 Å", "Ca2": "3 Zn at 3.04 Å and 3 Ir at 3.05 Å", "Ir": "3 Zn at 2.46 Å and 6 Ca (3 at 3.04 and 3 at 3.05 Å)", "Zn": "3 Ir at 2.46 Å and 6 Ca (3 at 3.04 and 3 at 3.05 Å)"}, "shortest_distances_of_other_pairs_Å": {"Ca–Ca": 3.6}, "lowest_mixture_of_other_formulas": [{"formula": "Ca4Ir3Zn3", "space_group": "Cm", "share_of_atoms": 0.417, "formation_energy_eV_per_atom": -0.458, "structure_is_from": "our own calculations"}, {"formula": "Ca3Ir", "space_group": "Pnma", "share_of_atoms": 0.333, "formation_energy_eV_per_atom": -0.29, "structure_is_from": "Alexandria"}, {"formula": "Ca2IrZn3", "space_group": "P6_3/mmc", "share_of_atoms": 0.25, "formation_energy_eV_per_atom": -0.421, "structure_is_from": "Alexandria"}], "energy_above_that_mixture_meV_per_atom": 72}, "structure": {"cell": {"a": 4.256, "c": 21.052}, "sites": [["Ca", "3a", 0, 0, 0], ["Ca", "3a", 0, 0, 0.1709], ["Ir", "3a", 0, 0, 0.4184], ["Zn", "3a", 0, 0, 0.7523]], "relaxed_in": "r²SCAN+rVV10", "before_relaxation": {"source": "a calculated one from the Alexandria database", "space_group": "R3m", "cell": {"a": 4.346, "c": 20.545}, "sites": [["Ca", "3a", 0, 0, 0], ["Ca", "3a", 0, 0, 0.1716], ["Ir", "3a", 0, 0, 0.4186], ["Zn", "3a", 0, 0, 0.7527]]}}, "notes_on_the_results": {"notes": ["The strongest bonds, judged by their lengths, form layers, and the shortest contact between those is Ca–Ca at 4.21 Å.", "Another structure of this formula, one built by analogy in space group Fm-3m, lies 112 meV per atom above the crystal.", "No lower state came from starting with parallel or opposed spins."]}, "run_times": {"relaxation_and_ground_state": ["The learned potential PET-MAD, first guess at the structure, which DFT may not use (4 atoms): 13 s on 4 vCPUs (Intel Xeon).", "Our DFT code, r²SCAN+rVV10 single point, 6 runs: from 11 s (4 atoms, 256 k-points, spin-polarised, light settings) to 28 s (8 atoms, 128 k-points, spin-polarised, light settings) on 4 vCPUs (Intel Xeon), summing to 1.9 min.", "Our DFT code, r²SCAN+rVV10 single point, 2 runs (8 atoms, 128 k-points, spin-polarised, light settings): 8 to 17 s each on 16 vCPUs (AMD EPYC).", "Our DFT code, r²SCAN+rVV10 relaxation (4 atoms, 392 k-points, 7 steps): 26 s on 4 vCPUs (Intel Xeon).", "Our DFT code, r²SCAN+rVV10 relaxation (4 atoms, 2,048 k-points, 4 steps): 16 s on 16 vCPUs (AMD EPYC).", "Our DFT code, r²SCAN+rVV10 single point with band energies (4 atoms, 500 k-points, bands at 213 k-points): 25 s on 4 vCPUs (Intel Xeon).", "Our DFT code, r²SCAN+rVV10 single point with density of states (4 atoms, 1,372 k-points): 52 s on 4 vCPUs (Intel Xeon).", "Our DFT code, r²SCAN+rVV10+SOC single point with density of states (4 atoms, 1,372 k-points): 23 s on 16 vCPUs (Intel Xeon).", "Together these used 32 vCPU-minutes."]}}